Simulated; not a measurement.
{"material": "amorphous Si₃₆Ge₈Se₅₆", "nominal_atomic_percent": {"Ge": 8.0, "Se": 56.0, "Si": 36.0}, "how_its_cells_were_made": "A learned potential (a NEP) cooled 6 melts of about 100 atoms (starting temperature 1200 K) at 0.7 K/ps, under 0.3 GPa, and another, PET-MAD, annealed them. VASP, in r²SCAN+rVV10 without spin, then relaxed each glass's atoms and volume at 0 K. The melts were cooled under a load, which was chosen to bring six trial glasses near their measured densities. So fast a quench leaves more disorder than a real glass has, and the composition may really crystallise or unmix.", "cell": "Number 1 of 6. One cell's values scatter about the glass's.", "atoms_in_the_cell": {"Ge": 8, "Se": 56, "Si": 36}, "structure": {"method": "A learned potential's quench, last relaxed in r²SCAN+rVV10 by our DFT code.", "cubic_cell_side_angstrom": 14.486, "positions_angstrom": {"Ge": [[12.73, 2.59, 4.54], [14.47, 12.86, 12.13], [1.82, 12.2, 13.7], [12.74, 13.97, 10.5], [0.25, 1.25, 12.87], [10.98, 11.28, 9.93], [0.31, 12.25, 1.3], [5.97, 13.26, 14.22]], "Se": [[12.59, 8.72, 3.33], [3.01, 8.77, 9.94], [10.96, 5.61, 1.61], [13.07, 4.89, 5.45], [3.51, 0.78, 12.07], [2.82, 13.07, 2.94], [9.83, 4.98, 8.4], [9.36, 8.15, 13.89], [13.92, 1.82, 10.49], [1.21, 9.97, 1.62], [13.56, 10.43, 6.33], [11.82, 4.93, 11.66], [10.59, 2.36, 2.28], [6.14, 4.56, 7.92], [5.14, 12.73, 6.01], [3.99, 6.54, 12.82], [7.11, 0.12, 10.91], [5.51, 8.1, 0.91], [2.73, 5.23, 9.57], [5.33, 9.99, 12.08], [7.16, 7.83, 8.68], [2.04, 14.19, 6.49], [12.73, 12.48, 13.9], [12.54, 1.92, 13.8], [1.17, 1.35, 1.61], [12.93, 8.61, 14.11], [10.48, 11.01, 1.36], [8.79, 8.08, 3.23], [4.66, 1.23, 8.58], [13.85, 10.4, 11.23], [10.27, 8.9, 10.33], [13.87, 13.26, 8.44], [9.24, 4.73, 5.04], [8.35, 0.42, 4.95], [0.25, 4.77, 1.93], [5.43, 7.23, 5.32], [5.75, 11.15, 2.82], [10.2, 2.0, 10.66], [1.94, 7.79, 6.7], [9.84, 10.84, 5.2], [4.6, 1.6, 4.5], [7.96, 5.14, 11.3], [0.35, 6.85, 11.78], [9.38, 0.39, 13.81], [1.47, 3.43, 12.97], [2.66, 4.51, 5.07], [6.37, 2.59, 13.69], [3.68, 4.15, 1.42], [2.58, 7.4, 3.07], [7.22, 4.32, 2.34], [10.98, 7.74, 6.75], [9.12, 12.4, 8.62], [11.87, 13.6, 3.71], [8.64, 11.64, 12.4], [4.07, 12.43, 9.57], [11.46, 1.78, 6.43]], "Si": [[8.92, 1.0, 1.47], [6.9, 2.27, 1.4], [4.18, 8.68, 13.61], [3.19, 0.29, 1.39], [6.71, 10.02, 1.07], [3.31, 7.12, 8.38], [9.47, 4.29, 2.8], [12.36, 11.65, 7.89], [12.22, 10.45, 12.92], [10.56, 14.42, 5.47], [1.64, 3.41, 0.7], [10.9, 7.17, 3.25], [9.94, 4.27, 10.56], [7.77, 5.66, 9.09], [3.65, 13.73, 13.81], [6.7, 11.13, 13.49], [4.86, 14.42, 10.44], [11.82, 9.36, 5.38], [8.42, 13.76, 2.95], [11.13, 6.0, 5.22], [3.95, 13.73, 7.7], [5.21, 0.93, 2.41], [7.17, 0.52, 13.17], [3.65, 14.05, 4.87], [5.5, 6.73, 7.54], [2.27, 5.16, 2.92], [10.01, 9.8, 12.38], [6.29, 13.29, 2.13], [0.29, 8.86, 12.8], [2.51, 6.88, 11.12], [2.1, 9.84, 14.01], [12.12, 2.66, 11.72], [10.49, 12.53, 6.85], [3.2, 6.74, 5.13], [8.9, 9.33, 1.33], [10.13, 12.2, 3.26]]}}, "density": {"method": "The volume that VASP's r²SCAN+rVV10 gave after the learned potential's quench.", "known_error": "It was about 4% under the measured density in 32 chalcogenide glasses and films.", "g_per_cm3": 3.29}, "thermal_conductivity": {"method": "Calculated by the harmonic theory of Allen and Feldman, in r²SCAN+rVV10 without spin, by our plane-wave PAW DFT code. That relaxed the cell's atoms again at its volume, to 0.003 eV/Å, and found its force constants by perturbation theory, at 300 eV and Γ. They were interpolated to 4×4×4 wavevectors, with the long-ranged forces of the Born charges. A mode's diffusivity sums its couplings to the others by the heat flux, and we gave that sum's delta function a Gaussian's standard deviation of 0.53 meV, which is four spacings of the lower half of the modes. The modes have Bose–Einstein statistics, and the structure is frozen at every temperature. Anharmonicity, the long free paths of sound waves, any electrons' heat and a film's interfaces are left out.", "known_error": "It usually reads low, and it failed its check on changes. For about 35 chalcogenide glasses and films at room temperature, it gave a median of about 0.75 of the measured value, and 0.6 to 1.15 for eight in ten. Most bulk selenides read about 0.7, as did Ge₂Sb₂Te₅, the best-measured film, while one laboratory's films and two Te-rich glasses mostly read high. It followed the changes among bulk Ge–Ga–Se glasses, but among like tellurides it did worse than assuming none. Other temperatures are unchecked, and many such glasses soften or crystallise below 600 K.", "at_300_k_w_per_m_k": 0.174, "along_x_y_and_z_at_300_k_w_per_m_k": [0.146, 0.16, 0.216], "by_temperature_w_per_m_k": {"100 K": 0.141, "150 K": 0.156, "200 K": 0.165, "250 K": 0.171, "300 K": 0.174, "400 K": 0.178, "500 K": 0.18, "600 K": 0.181}}, "dielectric_response": {"method": "Perturbation theory in r²SCAN+rVV10 by our DFT code, on one shifted k-point, with the ions' part from the harmonic modes at Γ. One soft mode can dominate that part in a cell.", "known_error": "These weren't checked against measurements, and defect levels in a quenched cell's gap can inflate them. In 99 chalcogenide cells the electronic constant was a median 6% above that of a method in VASP, and the static one 9%.", "electronic_dielectric_constant": 5.42, "static_dielectric_constant": 7.21, "mean_born_charges_e": {"Ge": 0.98, "Se": -1.25, "Si": 1.73}}, "run_times": ["r²SCAN+rVV10 relaxation, perturbation theory with a field and Allen–Feldman sums in our DFT code (100 atoms): 778 s on 16 vCPUs (AMD EPYC)."]}